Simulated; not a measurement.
{"formula": "KPaOS2", "space_group": "P4/mmm", "property": "band gap", "method": {"name": "HSE06, without phonons or spin–orbit coupling, but for the values that name the coupling", "program": "dft", "known_error": "In our three tests on gaps that end in an empty f level, HSE06 without spin–orbit coupling lay 0 to 1.1 eV above the measured optical gap."}, "notes": ["The change that spin–orbit coupling makes to the gap is from HSE06 made self-consistent with it.", "The remaining notes are on the crystal's structure and ground state.", "Few compounds of Pa have been made, so a missing competing phase is likelier than usual."], "values": {"band_gap_eV": 2.34, "gap_type": "indirect", "valence_top_at": "A", "conduction_bottom_at": "Γ", "least_direct_gap_eV": 2.45, "least_direct_gap_at": "A", "band_gap_with_spin_orbit_eV": 2.2, "gap_type_with_spin_orbit": "direct, or nearly so", "least_direct_gap_with_spin_orbit_eV": 2.2}, "structure": {"cell": {"a": 5.352, "c": 4.194}, "sites": [["K", "1a", 0, 0, 0], ["Pa", "1d", 0.5, 0.5, 0.5], ["O", "1c", 0.5, 0.5, 0], ["S", "2e", 0, 0.5, 0.5]], "relaxed_in": "r²SCAN", "starting_structure": "a calculated one from the Alexandria database"}, "ground_state": {"method": "r²SCAN", "program": "dft", "energy_above_hull_meV_per_atom": 0, "band_gap_eV": 1.67, "band_gap_with_spin_orbit_eV": 1.4, "magnetic_order": "none"}, "run_times": {"this_property": ["HSE06 single point with band energies, 2 runs (5 atoms): 17 s (36 k-points, bands at 1 k-point) and 30 s (108 k-points, bands at 3 k-points) on 16 vCPUs (AMD EPYC).", "HSE06+SOC single point with band energies (5 atoms, 36 k-points, bands at 1 k-point): 42 s on 16 vCPUs (AMD EPYC).", "Together these used 24 vCPU-minutes."]}}